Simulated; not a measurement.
{"formula": "CoRh2IrO8", "space_group": "P2/m", "property": "magnetic moments under pressure", "method": {"name": "r²SCAN+U (U = 2.3 eV on Co), from cells of slightly less and more volume with the shape and atoms relaxed, at 0 K", "program": "dft", "known_error": "In our tests of r²SCAN on three strongly magnetic metals, the net moment's fall with pressure was within 12% of the measured one in two of them, but three times too small in YFe₂, and in 29 crystals whose d ln m/d ln V was 1 or more, another meta-GGA found no magnetic order in half, and typically differed by a factor of two in the rest."}, "notes": ["The values leave out spin–orbit coupling.", "The remaining notes are on the crystal's structure and ground state.", "r²SCAN+U can choose the wrong magnetic order, or give one to a crystal that really has none."], "caution": "The crystal's structure or ground state is in some doubt; see the notes after the results.", "values": {"log_moment_slope_with_log_volume": 10.6, "hydrostatic_bulk_modulus_GPa": 242}, "structure": {"cell": {"a": 4.442, "b": 6.079, "c": 4.457, "beta": 90.07}, "sites": [["Co", "1a", 0, 0, 0], ["Rh", "2l", 0.5, 0.2452, 0.5], ["Ir", "1b", 0, 0.5, 0], ["O", "2m", 0.298, 0, 0.6964], ["O", "2n", 0.3006, 0.5, 0.6958], ["O", "4o", 0.1913, 0.2446, 0.1877]], "relaxed_in": "r²SCAN+U (U = 2.3 eV on Co)", "starting_structure": "a calculated one from the Alexandria database"}, "ground_state": {"method": "r²SCAN+U", "program": "dft", "energy_above_hull_meV_per_atom": 14, "magnetic_order": "ferrimagnetic"}, "notes_on_the_results": {"notes": ["With 2% less and more volume (steps of 0.02 in ln V), and the shape and atoms relaxed, in the same magnetic order, the pressure changes by +5.09 and −4.60 GPa, which is a bulk modulus of 242 GPa. Each 1% of volume changes a by 0.40%, b by 0.21% and c by 0.39%, and the angles too.", "The integral of the spin density's size, which is 0.14 μB per atom, changes by −25.69% when squeezed and by +16.86% when stretched, so d ln m/d ln V is 10.64. The net moment changes by −0.025 and +0.001 μB per formula unit.", "The remaining notes are on the crystal's structure and ground state.", "The crystal's structure is within 0.1 Å of space group Cmmm.", "The crystal's relaxation began in space group Cmmm with 12 atoms in the primitive cell, and didn't keep that symmetry.", "The crystal comes out as a metal with its U, which suits insulators: a U favours moments, and an order of charges or orbitals that would open a gap can be missed."]}, "run_times": {"this_property": ["r²SCAN+U relaxation in a fixed cell, 9 runs (12 atoms, 756 k-points, spin-polarised): from 29 s (1 step) to 92 s (4 steps) on 16 vCPUs (AMD EPYC), summing to 8.9 min."]}}